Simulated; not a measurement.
{"formula": "KLiCdSe2", "space_group": "P3m1", "property": "electric field gradients and quadrupole couplings", "method": {"name": "r²SCAN+rVV10", "program": "dft", "known_error": "In our tests on 74 crystals, 83 quadrupole couplings of various elements lay typically 10% from the measured ones, and within 25% four times in five, though small ones can be far off."}, "notes": ["The gradients are for atoms at rest. Vzz is the tensor's principal value of largest size. A coupling is the size of eQVzz/h, for the isotope's tabulated quadrupole moment Q (Stone, IAEA, INDC(NDS)-0833, 2021). A site's number counts its element's sites in the structure's order.", "The remaining notes are on the crystal's structure and ground state.", "The gap in r²SCAN+rVV10 is typically 20 to 30% too narrow, by our tests."], "structure": {"cell": {"a": 4.351, "c": 7.842}, "sites": [["K", "1a", 0, 0, 0], ["Li", "1b", "1/3", "2/3", 0.3405], ["Cd", "1c", "2/3", "1/3", 0.5937], ["Se", "1b", "1/3", "2/3", 0.7179], ["Se", "1c", "2/3", "1/3", 0.2623]], "relaxed_in": "r²SCAN+rVV10", "starting_structure": "a calculated one, made by putting other elements into a structure from the Materials Project or the Crystallography Open Database and relaxing it with the learned potential PET-OMat"}, "values": {"sites": {"K": {"Vzz_1e21_V_per_m2": -1.05, "asymmetry": 0.0, "isotope": "39K", "quadrupole_coupling_size_MHz": 1.53, "highest_NQR_line_MHz": 0.766}, "Li": {"Vzz_1e21_V_per_m2": 0.152, "asymmetry": 0.0, "Vzz_axis": "along c", "isotope": "7Li", "quadrupole_coupling_size_MHz": 0.147, "highest_NQR_line_MHz": 0.074}, "Cd": {"Vzz_1e21_V_per_m2": -4.85, "asymmetry": 0.0}, "Se1": {"Vzz_1e21_V_per_m2": -10.5, "asymmetry": 0.0}, "Se2": {"Vzz_1e21_V_per_m2": 17.6, "asymmetry": 0.0}}}, "ground_state": {"method": "r²SCAN+rVV10", "program": "dft", "energy_above_hull_meV_per_atom": 0, "magnetic_order": "none"}, "run_times": {"this_property": ["r²SCAN+rVV10 single point with electric field gradients (5 atoms, 375 k-points): 17 s on 4 vCPUs (Intel Xeon)."]}}